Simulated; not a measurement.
{"formula": "RbInCl2F2", "space_group": "P4/mmm", "property": "electric field gradients and quadrupole couplings", "method": {"name": "r²SCAN+rVV10", "program": "dft", "known_error": "In our tests on 74 crystals, 83 quadrupole couplings of various elements lay typically 10% from the measured ones, and within 25% four times in five, though small ones can be far off."}, "notes": ["The gradients are for atoms at rest. Vzz is the tensor's principal value of largest size. A coupling is the size of eQVzz/h, for the isotope's tabulated quadrupole moment Q (Stone, IAEA, INDC(NDS)-0833, 2021).", "Spin–orbit coupling is left out, which can move the gradients at and beside In. In our tests it moved some heavy elements' by next to nothing, and Bi's in Bi₂Se₃ by over half.", "The remaining notes are on the crystal's structure and ground state.", "The gap of a halide in r²SCAN+rVV10 is typically 25 to 35% too narrow, by our tests."], "values": {"sites": {"Rb": {"Vzz_1e21_V_per_m2": -0.195, "asymmetry": 0.0, "isotope": "87Rb", "quadrupole_coupling_size_MHz": 0.63, "highest_NQR_line_MHz": 0.315}, "In": {"Vzz_1e21_V_per_m2": -3.08, "asymmetry": 0.0, "isotope": "115In", "quadrupole_coupling_size_MHz": 57.4, "highest_NQR_line_MHz": 9.57}, "Cl": {"Vzz_1e21_V_per_m2": 10.8, "asymmetry": 0.0, "Vzz_axis": "along c (towards a neighbouring In)", "isotope": "35Cl", "quadrupole_coupling_size_MHz": 21.4, "highest_NQR_line_MHz": 10.7}, "F": {"Vzz_1e21_V_per_m2": 13.5, "asymmetry": 0.05}}}, "structure": {"cell": {"a": 4.176, "c": 8.232}, "sites": [["Rb", "1a", 0, 0, 0], ["In", "1d", 0.5, 0.5, 0.5], ["Cl", "2h", 0.5, 0.5, 0.2005], ["F", "2e", 0, 0.5, 0.5]], "relaxed_in": "r²SCAN+rVV10", "starting_structure": "a calculated one, made by putting other elements into a structure from the Materials Project or the Crystallography Open Database and relaxing it with the learned potential PET-OMat"}, "ground_state": {"method": "r²SCAN+rVV10", "program": "dft", "energy_above_hull_meV_per_atom": 19, "magnetic_order": "none"}, "notes_on_the_results": {"notes": ["By Löwdin's projections, Cl's p orbital along the axis of Vzz holds 1.73 electrons, and the two across it 1.94 each on average. These counts move charge from anions to cations, so they compare only between sites with like neighbours, and to about 0.03 electron. In our tests such counts followed large changes of a gradient, but not always those of about 10%."]}, "run_times": {"this_property": ["r²SCAN+rVV10 single point with electric field gradients (6 atoms, 294 k-points): 11 s on 4 vCPUs (Intel Xeon).", "r²SCAN+rVV10 single point (6 atoms, 294 k-points): 9 s on 4 vCPUs (Intel Xeon).", "Together these used 80 vCPU-seconds."]}}